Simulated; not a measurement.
{"formula": "Cs2PbMgBr6", "space_group": "Fm-3m", "property": "refractive index and optical absorption", "method": {"name": "r²SCAN+rVV10 by independent particles, moved to HSE06's gap, without excitons, local fields, phonons or spin–orbit coupling", "program": "dft", "known_error": "In our tests on 54 crystals with direct gaps over 1.2 eV, it missed the refractive index measured below the gap by 3% on average, while Abbe numbers were about a quarter too high, and absorption near the edge was often only half the measured."}, "notes": ["The onsets share the error of HSE06's gap. In our tests on ten halides of Tl or Pb, HSE06 without spin–orbit coupling missed the measured gap by 0.3 eV on average, either way.", "In our tests on five halides of Tl or Pb, HSE06's gap with the coupling was 0.4 to 1.0 eV narrower than the measured one.", "The remaining notes are on the crystal's structure and ground state.", "Without spin–orbit coupling, the gap in r²SCAN+rVV10 of a halide of Tl or Pb is typically about 10% too narrow.", "With spin–orbit coupling a gap in r²SCAN+rVV10 is usually too narrow, so it needn't be nearer the real one than the gap without."], "caution": "Some of these results are doubtful; see the notes after them.", "values": {"refractive_index_at_long_wavelengths": 1.91, "electronic_permittivity": 3.64, "refractive_index_at_589_nm": 1.97, "abbe_number": 20, "onset_of_direct_absorption_at_1_per_μm_eV": 4.22, "onset_above_band_gap_eV": 0.39, "onset_of_direct_absorption_at_10_per_μm_eV": 4.39, "direct_absorption_at_589_nm_per_μm": 0, "efficiency_of_an_ideal_solar_cell_0.5_μm_thick_by_direct_absorption_percent": 0.0}, "structure": {"cell": {"a": 11.209}, "sites": [["Cs", "8c", 0.25, 0.25, 0.25], ["Pb", "4a", 0, 0, 0], ["Mg", "4b", 0.5, 0.5, 0.5], ["Br", "24e", 0.2634, 0, 0]], "relaxed_in": "r²SCAN+rVV10", "starting_structure": "a calculated one from the Alexandria database"}, "ground_state": {"method": "r²SCAN+rVV10", "program": "dft", "energy_above_hull_meV_per_atom": 27, "magnetic_order": "none"}, "notes_on_the_results": {"notes": ["Every transition is moved up by 0.37 eV, which makes the least direct gap 4.22 eV, as in HSE06. The band gap in HSE06 is 3.83 eV, and without phonons nothing is absorbed between the two.", "The transition across r²SCAN+rVV10's least direct gap, at L, is allowed: its Kane energy 2|p|²/m is 2.13 eV, as a mean over polarisations.", "Up to 11 eV, the mean ε₂, smoothed by 0.1 eV, has peaks of 3.3 at 4.8 eV, 4.1 at 5.6 eV, 4.2 at 6.3 eV and 4.5 at 8.1 eV.", "Spin–orbit coupling, which is left out, narrows the least direct gap by 0.40 eV, and may move the onsets by as much."]}, "run_times": {"this_property": ["HSE06 single point with band energies (10 atoms, 16 k-points, bands at 2 k-points): 8 s on 16 vCPUs (Intel Xeon).", "r²SCAN+rVV10 single point with independent-particle optics (10 atoms, 4×4×4 k-mesh, 103 bands, k·p interpolation between the k-points): 29 s on 4 vCPUs (Intel Xeon).", "r²SCAN+rVV10 single point with independent-particle optics (10 atoms, 4×4×4 k-mesh, 1 k-point for the optics, 29 empty bands): 17 s on 4 vCPUs (Intel Xeon).", "Together these used 5.2 vCPU-minutes."]}}